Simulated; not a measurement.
{"formula": "Ca2BiVO6", "space_group": "Cmc2_1", "property": "quasiparticle band gap", "method": {"name": "G₀W₀ from r²SCAN with the DFT code's correction for the incomplete basis, without phonons or spin–orbit coupling, but for the values that name the coupling", "program": "The DFT code, with the basis correction from", "known_error": "In our tests on 28 compounds of Ti, V or Cr, G₀W₀ from r²SCAN with the basis correction and the self-energy's diagonal alone missed 9 measured band gaps by 0.3 eV on average (by 6% in the median) and by 0.9 at worst, and was too wide in 7 and too narrow in 2. It lay from 0.27 eV below to 2.61 eV above the 19 measured optical gaps, which excitons can lower, and differed from them by 32% in the median. Spin–orbit coupling was included in 24 of those tests."}, "notes": ["For the gap with spin–orbit coupling, each band edge is moved as the coupling moves it in r²SCAN.", "Excitons absorb light below this gap: by some tens of meV in a covalent semiconductor, by up to several tenths of an eV in an oxide, and by 1 to 4 eV where molecular ions or separate groups, such as NO₂⁻ or VO₄³⁻, hold them.", "Coordinates of k are in the reciprocal axes of the conventional cell."], "structure": {"cell": {"a": 8.877, "b": 11.937, "c": 5.545}, "sites": [["Ca", "8b", 0.1965, 0.1064, 0], ["Bi", "4a", 0, 0.4099, 0.0139], ["V", "4a", 0, 0.1836, 0.4523], ["O", "4a", 0, 0.0534, 0.3216], ["O", "4a", 0, 0.1825, 0.7621], ["O", "8b", 0.1525, 0.496, 0.7532], ["O", "8b", 0.1559, 0.2475, 0.3343]], "relaxed_in": "r²SCAN", "starting_structure": "a calculated one from the Materials Project"}, "values": {"band_gap_eV": 4.97, "gap_type": "indirect, but nearly direct", "valence_top_at": "zone-boundary point k = (0, 1, 0)", "conduction_bottom_at": "near k = (0.5, 0.5, 0.33)", "least_direct_gap_eV": 5.01, "least_direct_gap_at": "zone-boundary point k = (0.5, 0.5, 0)", "numerical_error_eV": 0.25, "quasiparticle_weight_at_valence_top": 0.78, "quasiparticle_weight_at_conduction_bottom": 0.75, "gap_between_the_same_states_in_r²SCAN_eV": 3.25, "gap_between_the_same_states_with_bare_exchange_eV": null, "band_gap_with_spin_orbit_eV": 4.94, "conduction_bottom_with_spin_orbit_at": "near k = (0.58, 0, 0)", "least_direct_gap_with_spin_orbit_eV": 4.96}, "ground_state": {"method": "r²SCAN", "program": "dft", "energy_above_hull_meV_per_atom": 0, "band_gap_eV": 3.25, "band_gap_with_spin_orbit_eV": 3.24, "magnetic_order": "none"}, "notes_on_the_results": {"notes": ["Other k-points, in another valley or along a flat band, lie so near an edge in energy that whether the gap is direct is too close to tell. Taken at face value, the valence band is 0.01 eV lower at the zone-boundary point k = (0.5, 0.5, 0) than at the zone-boundary point k = (0, 1, 0), and the conduction band is 0.02 eV higher at the zone-boundary point k = (0.5, 0.5, 0) than at a point near k = (0.5, 0.5, 0.33).", "On 27 k-points, with the screening and the empty bands cut off at 100 eV, G₀W₀'s gap is an unconverged 5.32 eV between the final edge states. Extrapolating the mesh, from 12 and 27 points, changes that by −0.01 eV. The DFT code's own correction for the incomplete basis, taken from two further runs on that finer mesh, one without it and one with it and with the program's own choice of bands and screening cutoff, changes it by −0.34 eV. An edge lies between the mesh's points, where the correction is interpolated. The numerical error is about ±0.25 eV, mostly from the basis. The basis's share of that error isn't measured for this crystal, but is taken as 40% of the correction, and at least 0.25 eV.", "An edge lies at a k-point that only the coarser mesh has, so the gap with bare exchange isn't given.", "The compact d levels of V converge very slowly with the basis in GW, so where they form a band edge, the gap rests on the DFT code's correction for that basis, and may be off by a few tenths of an eV. Its accuracy isn't established for V, where the error may be larger.", "Spin–orbit coupling changes r²SCAN's gap by under 0.02 eV.", "As is usual, this G₀W₀ takes only the self-energy's diagonal, and linearises the quasiparticle equation. The weights Z are from the runs without the basis correction.", "The DFT code gives the quasiparticle levels and their correction for the basis, and our own scripts extrapolate them in k-points and interpolate them onto a denser mesh of k-points."]}, "run_times": {"this_property": ["G₀W₀@r²SCAN quasiparticle energies with their ground state (20 atoms, 12 k-points, 751 bands, 100 eV screening cutoff): 78 s on 4 vCPUs (AMD EPYC).", "G₀W₀@r²SCAN quasiparticle energies with their ground state (20 atoms, 3×3×3 k-mesh, 751 bands, 100 eV screening cutoff): 43 s on 16 vCPUs (AMD EPYC).", "r²SCAN single point with band energies, 2 runs (20 atoms, 36 k-points): 15 s (bands at 4 k-points) and 20 s (bands at 9 k-points) on 4 vCPUs (AMD EPYC).", "G₀W₀@r²SCAN quasiparticle energies without the basis correction, with their ground state (20 atoms, 3×3×3 k-mesh, 751 bands, 100 eV screening cutoff): 87 s on 4 vCPUs (Intel Xeon).", "G₀W₀@r²SCAN quasiparticle energies with the basis correction, with their ground state (20 atoms, 3×3×3 k-mesh, 484 bands, 100 eV screening cutoff): 91 s on 4 vCPUs (Intel Xeon).", "r²SCAN+SOC single point with band energies (20 atoms, 36 k-points, with a search for the band edges over many further k-points): 22 s on 16 vCPUs (AMD EPYC).", "Together these used 37 vCPU-minutes."]}}